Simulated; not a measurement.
{"formula": "Ba3As2P4O16", "space_group": "C2/c", "property": "point defect", "of": {"defect": "N on O's site", "site": ["O", "8f", 0.1647, 0.4337, 0.339]}, "method": {"name": "r²SCAN supercell at one k-point, searched from several starting structures in PBEsol, relaxed in VASP, given its energies by single points in our DFT code, corrected for its size, and set against HSE06's band edges", "program": "VASP 6.6.1 for the supercells' structures, with our DFT code for their energies, our DFT code for the band edges and the permittivity, and pydefect 0.10.1 for the correction", "known_error": "Twenty-four acceptors' levels were 0.26 eV from measured ones on average, and mostly too deep; formation energies were 0.5 eV off for Schottky and Frenkel pairs, nearly all in halides, and a like calculation of neutral oxygen vacancies was 0.8 eV off. All those tests but the oxygen vacancies' had VASP's energies for the supercells, and not our DFT code's. The cells weren't relaxed again in our DFT code, which would usually change the energies only slightly. A capture's relaxation and emission peak are more sensitive to that."}, "notes": ["The remaining notes are on the crystal's structure and ground state.", "The gap in r²SCAN is typically 20 to 30% too narrow, by our tests."], "caution": "Some of these results are doubtful; see the notes after them.", "values": {"host_band_gap_eV": 6.17, "stable_charges": [1, 0, -1], "transition_levels": [{"charges": "+1/0", "above_valence_band_eV": null, "below_conduction_band_eV": null}, {"charges": "0/-1", "above_valence_band_eV": 1.84, "below_conduction_band_eV": 4.33}], "formation_energy_with_fermi_level_at_valence_band_top_eV": {"+1": null, "0": 3.44, "-1": 5.28}, "formation_energy_with_fermi_level_in_mid_gap_eV": 2.2, "growth_for_these_energies": {"favours_the_defect": "most", "chemical_potentials_from_elements_at_0_K_eV": {"N": -1.03, "O": -2.14}, "in_equilibrium_with": ["elemental As", "N₂ gas at 1000 K and 1 bar", "solid AsPO₄ from the Materials Project", "solid Ba₂P₂O₇ from the Materials Project"]}, "unpaired_electrons": {"+1": null, "0": 1, "-1": 0}, "capture_of_a_carrier": {"charge_before": 0, "captures": "electron", "zero_phonon_line_eV": 4.33, "relaxation_energy_eV": 1.18, "mean_phonon_energy_meV": 76, "huang_rhys_factor": 15.4, "classical_barrier_to_nonradiative_capture_eV": 2.11, "emission_peak_if_radiative_eV": 3.15, "emission_width_at_300_K_eV": 0.74}}, "structure": {"cell": {"a": 20.761, "b": 8.51, "c": 8.934, "beta": 107.73}, "sites": [["Ba", "4e", 0, 0.0321, 0.25], ["Ba", "8f", 0.2125, 0.0695, 0.7742], ["As", "8f", 0.0946, 0.4818, 0.6779], ["P", "8f", 0.1185, 0.2011, 0.0099], ["P", "8f", 0.1413, 0.3057, 0.4436], ["O", "8f", 0.0657, 0.2972, 0.3834], ["O", "8f", 0.0838, 0.07, 0.072], ["O", "8f", 0.0844, 0.3641, 0.0389], ["O", "8f", 0.1027, 0.1924, 0.8319], ["O", "8f", 0.163, 0.381, 0.6169], ["O", "8f", 0.1647, 0.4337, 0.339], ["O", "8f", 0.1823, 0.1588, 0.4561], ["O", "8f", 0.1945, 0.2054, 0.0928]], "relaxed_in": "r²SCAN", "starting_structure": "a guess, made by putting other elements into another crystal's structure, and relaxing or resizing it with learned potentials"}, "ground_state": {"method": "r²SCAN", "program": "our DFT code", "energy_above_hull_meV_per_atom": 0, "magnetic_order": "none"}, "notes_on_the_results": {"notes": ["Charges from +1 to −1 were calculated, in a supercell of 100 atoms whose images lie 11.2 Å apart. There, at one mean-value k-point, away from Γ, VASP relaxed twelve defect structures with PBEsol, and then, with r²SCAN, the best at each charge that the defect held. A relaxation stops, often at its first step in the second functional, once it is predicted to gain under 4 meV more in the first or 8 meV in the second, and that gain is counted. One that runs out of steps may have up to 50 meV left. The size correction (after Kumagai and Oba) uses a static permittivity of 7.0 to 10.0 by axis. Of three sites it is on the one that is lowest at a charge of −1, by 1.40 and 1.86 eV in PBEsol. Its other charges were started only there, and on another site its levels may differ. Of the eight sites that O has, only three were calculated.", "Aligned by the mean electrostatic potential, HSE06's valence-band top lies 0.79 eV below r²SCAN's, and its conduction-band bottom 0.40 eV above r²SCAN's, whose gap is 4.98 eV with the supercell's settings. Unless it is said below, a deep level stays put while those edges move, so its depth changes by that edge's shift.", "The formation energies and levels are from single points in our DFT code with r²SCAN, at the same k-point, on the structures that VASP relaxed: the perfect cell's and the defect's at charges of +1, 0 and −1. The elements' energies are our DFT code's too, as the chemical potentials are. The structures, the spins, the orbitals that decide which states count and the relaxation that follows a capture are VASP's. So are r²SCAN's own gap and band edges above, and the energy by which the perfect crystal traps a carrier, which therefore compares only roughly with the energies here.", "At a charge of −1, it has 1 P at 1.60 Å and 1 As at 1.79 Å, where O had 1 P at 1.60 Å and 1 As at 1.85 Å. At a charge of 0, with one unpaired electron and 68% of the atoms' spin on one N, it has 1 P at 1.67 Å and 1 As at 1.86 Å, where O had 1 P at 1.60 Å and 1 As at 1.85 Å. At a charge of +1, it has 1 P at 1.65 Å and 1 As at 1.72 Å, where O had 1 P at 1.60 Å and 1 As at 1.85 Å, and lies 0.5 Å off the site, and 2 O atoms have moved 1.2 to 1.5 Å off their sites.", "At a charge of 0 the defect can capture an electron from the conduction-band bottom, which frees 4.33 eV. The atoms then move, by 3.3 amu^½ Å in mass-weighted distance, and give 1.18 eV to phonons, so the emission peaks at 3.15 eV. Of that relaxation, 0.39 eV is the correction for the cell's size, mostly for the ions' polarisation beyond it. The motion and its forces are only those within the cell. By the forces that set off that motion, the phonons' mean energy is 76 meV, and so the Huang–Rhys factor is 15. That makes the band 0.71 eV wide at half its height in the cold, and 0.74 eV at 300 K. The two states' parabolas cross 2.1 eV up, which is the classical barrier to capture without light. Any error in HSE06's gap passes into these energies. Stiff modes rule the phonons' mean energy, so the Huang–Rhys factor is a lower bound. The electron is taken from its band's edge, though by this method it first traps itself in this crystal, by 2.13 eV, which would lower the zero-phonon line by as much. In our tests in GaN, this method's emission peaks were 0.15 to 0.9 eV too low.", "N₂ and O₂ are taken as no richer than at 1000 K and 1 bar, and all else is at 0 K. With the Fermi level less than 0.89 eV below the conduction-band bottom its energy is below zero, so it would form until it had pushed the Fermi level back.", "Only the nearest neighbours are listed, so longer bonds may be left out. HSE06 often makes so wide a gap too narrow, by a few tenths of an eV or, in the widest, by over 2 eV, so levels may lie further from one edge or both than is given, and one just inside the true gap may be missed. The edges' error also passes into the formation energies of charged states, and of those with a shallow or localised carrier.", "With two or more holes, this defect may have a lower structure than the search found, since the atoms around it can then bond or move in more ways than were tried. So the values that this is likeliest to change aren't given, and the others are for the structures that were found."]}, "run_times": {"this_property": ["Our DFT code, r²SCAN single point (50 atoms, 15 k-points): 16 s on 16 vCPUs (Intel Xeon).", "Our DFT code, HSE06 single point with band energies (50 atoms, 9 k-points, bands at 3 k-points): 8.6 min on 16 vCPUs (Intel Xeon).", "Our DFT code, r²SCAN single point with band energies (50 atoms, 36 k-points, bands at 4 k-points): 11 s on 16 vCPUs (AMD EPYC).", "Our DFT code, r²SCAN DFPT Γ-point phonons, permittivity and Born charges with their ground state (50 atoms, 15 k-points, further k-points of its own for the field's response): 4.7 min on 16 vCPUs (Intel Xeon).", "pydefect, finite-size charge corrections, 13 runs: 2 to 3 s each on 4 vCPUs (AMD EPYC), summing to 31 s.", "Our DFT code, r²SCAN single point, 4 runs (100 atoms, 1 k-point): from 94 s to 9.0 min (spin-polarised) on 4 vCPUs (Intel Xeon), summing to 14 min.", "Its runs, timed or not, include those on the perfect crystal, and any on an element, but not those behind its hull of competing phases."]}}